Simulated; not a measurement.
{"formula": "Ba2SnO4", "space_group": "I4/mmm", "property": "point defect", "of": {"defect": "Ba on Sn's site"}, "method": {"name": "HSE06 supercell at one k-point, with the atoms held where r²SCAN left them after a search in PBEsol, and corrected for its size", "program": "VASP 6.6.1, with our DFT code for the band gap and the permittivities, and pydefect 0.10.1 for the correction", "known_error": "This sort of defect wasn't checked systematically, but donors' levels deeper than 0.1 eV were 0.3 eV from measured ones on average, and anion vacancies' 0.5 eV; it binds localised holes less deeply than our study in r²SCAN, by up to 2 eV in the widest gaps."}, "notes": ["Charges from +2 to −2 were calculated, in a supercell of 63 atoms whose images lie 11.1 Å apart. There, at one k-point, VASP relaxed 18 defect structures with PBEsol, and then, with r²SCAN, the best at each charge that the defect held. A relaxation stops, often at its first step in the second functional, once it is predicted to gain under 4 meV more in the first or 8 meV in the second, and that gain is counted. One that runs out of steps may have up to 50 meV left. The size correction (after Kumagai and Oba) uses a static permittivity of 12.9 to 19.6 by axis.", "VASP then ran HSE06 on four of the defect's structures and on the perfect cell, with the atoms held. Those are the states that were stable in r²SCAN or might become so, and the hybrid hasn't tested any other charge. The valence-band top is the perfect cell's highest level, moved by r²SCAN's step from its k-point to the true top, and the gap of 4.4 eV is HSE06's by our DFT code. These values leave out spin–orbit coupling, which hardly changes the ground state's gap.", "Only the nearest neighbours are listed, so longer bonds may be left out.", "The remaining notes are on the crystal's structure and ground state.", "The gap in r²SCAN is typically 20 to 30% too narrow, by our tests."], "caution": "Some of these results are doubtful; see the notes after them.", "structure": {"cell": {"a": 4.159, "c": 13.311}, "sites": [["Ba", "4e", 0, 0, 0.3538], ["Sn", "2a", 0, 0, 0], ["O", "4c", 0, 0.5, 0], ["O", "4e", 0, 0, 0.1552]], "relaxed_in": "r²SCAN", "starting_structure": "a measured one from the Crystallography Open Database"}, "values": {"host_band_gap_eV": 4.37, "stable_charges": null, "transition_levels": [{"charges": "+1/-1", "above_valence_band_eV": null, "below_conduction_band_eV": null}, {"charges": "-1/-2", "above_valence_band_eV": 2.08, "below_conduction_band_eV": 2.29}]}, "ground_state": {"method": "r²SCAN", "program": "our DFT code", "energy_above_hull_meV_per_atom": 0, "magnetic_order": "none"}, "notes_on_the_results": {"notes": ["As the Fermi level rises through the gap, the defect's charge seems to go from +1 to −1, then −2. (+1/−1) isn't settled: at a charge of 0, a further hole may well be held like the one before it, but this method can't show by how much. Whatever that state's energy, the charges +1 and −1 cross 1.37 eV above the valence-band top and 3.01 eV below the conduction-band bottom, so the acceptor level is at least that deep. The charge of +1 may not be stable at all, since the state at a charge of 0 may lie lower. (−1/−2) lies 2.08 eV above the valence-band top and 2.29 eV below the conduction-band bottom.", "Counting from the valence-band top, the study from r²SCAN's energies, in the same gap, has (+1/−1) unsettled at 1.32 eV; (−1/−2) at 2.33 eV. Not all of that study's levels are settled.", "At a charge of −2, it has 6 O at 2.35 to 2.61 Å, where Sn had 6 O at 2.08 Å, and one O atom has moved 0.9 Å off its site. At a charge of −1, with one unpaired electron and 85% of the atoms' spin on two O, it has 6 O at 2.34 to 2.43 Å, where Sn had 6 O at 2.08 Å. At a charge of +1, with one unpaired electron and 87% of the atoms' spin on two O, it has 6 O at 2.36 to 2.66 Å, where Sn had 6 O at 2.08 Å, and lies 0.5 Å off the site, and one O atom has moved 1.6 Å away from the defect's site.", "At a charge of +1, HSE06 leaves a force of 0.8 eV/Å, net of any in the perfect cell, on an atom, so that state might gain up to some tenths of an eV by relaxing. The study in r²SCAN traps a hole 2.33 eV from the valence-band top, at a charge of −1. Methods can differ by half an eV or more on such a carrier, even on one structure.", "HSE06 often makes so wide a gap too narrow, by a few tenths of an eV or, in the widest, by over 2 eV, so levels may lie further from one edge or both than is given, and one just inside the true gap may be missed."]}, "run_times": {"this_property": ["Our DFT code, r²SCAN single point (7 atoms, 72 k-points): 4 s on 4 vCPUs (Intel Xeon).", "Our DFT code, HSE06 single point with band energies (7 atoms, 75 k-points, bands at 4 k-points): 42 s on 16 vCPUs (Intel Xeon).", "Our DFT code, r²SCAN single point with band energies (7 atoms, 147 k-points, bands at 4 k-points): 4 s on 4 vCPUs (Intel Xeon).", "Our DFT code, r²SCAN DFPT Γ-point phonons, permittivity and Born charges with their ground state (7 atoms, 72 k-points, 72-point k-mesh for the field's response in a reduced basis): 4.4 min on 4 vCPUs (Intel Xeon).", "pydefect, finite-size charge corrections, 29 runs: 2 to 4 s each on 4 vCPUs, summing to 65 s.", "Its runs, timed or not, include those on the perfect crystal, and the semilocal search for the defect's structures."]}}